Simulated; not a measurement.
{"material": "CoGa₃ with Ag on 1 of 8 Co sites", "family": "alloyed compounds of solder joints and wire bonds", "design": {"compound": "CoGa3", "pad_additive": "Ag", "pad_percent": 10, "solder_additive": "none", "solder_percent": 50}, "formula": "Co7AgGa24", "started_from": "a measured structure of the plain compound (Journal of Solid State Chemistry 164, 100, 2002; Crystallography Open Database 1536084)", "space_group_of_that_start": "P4_2/mnm", "method": "r²SCAN, at 0 K, with the cell and atoms relaxed and without spin–orbit coupling", "check_against_measurements": {"summary": "For plain compounds the change of volume passed its check against diffraction, where differences between two missed by 1.6 percentage points (root mean square, 106 crystals), or 2.1 for those of Fe and Co (19). So did an additive's effect on it in alloys without Fe or Co, missing by 0.8 in 10 series. The heat was compared with calorimetry on 52 crystals, and on 11 additions, whose effects it missed by 3.7 kJ for each mole of atoms, against a bar of 2.5, and the energy above rivals is unchecked.", "properties": {"change of volume": {"bar": "missed, with an error in an additive's effect of 1.01 percentage points in alloys with Fe or Co, the only ones that missed, against a bar of 1 and 1.7 for predicting no change", "least_change_taken_as_resolved": "2.2 percentage points"}, "heat of reaction": {"bar": "missed, with an error in a change of 11 kJ for each mole of atoms, against a bar of 8 and 27 for predicting no change", "least_change_taken_as_resolved": "11.1 kJ/mol of atoms"}}}, "warnings": "The compound is in the lowest of the ordered structures that were tried, which isn't always the one that is known, and it may form only when hot or under pressure. Most measured compounds of Cu, Ni, Fe and Co give out more heat than is calculated, so a positive heat needn't mean that one doesn't form. The rivals are the elements and a list of binary compounds, calculated in the same way, with no solid solutions or ternary compounds. Phonons aren't tested.", "volume_change_on_forming_from_the_solid_elements_percent": -9.23, "heat_of_formation_kJ_per_mole_of_atoms": -11.24, "energy_above_its_rivals_kJ_per_mole_of_atoms": 5.23, "rivals_lowest_mixture_by_shares_of_the_atoms": {"Ga": 0.078, "Ag2Ga": 0.047, "CoGa3": 0.875}, "largest_move_of_an_atom_on_relaxing_angstrom": 0.61, "largest_strain_of_the_cells_shape_percent": 0.2, "passes_the_test_of_stability": false, "test_of_stability": "On relaxing, no atom moves by over 0.6 Å and the cell's shape strains by at most 12%. The crystal also lies at most 5 kJ for each mole of atoms above its rivals, or, if the compound without additives already lies above its own rivals, at most 5 kJ more than that.", "volume_cubic_angstrom_per_atom": 15.663, "density_g_per_cm3": 7.268, "structure_before_relaxing": {"cell_angstrom": [[-4.4168, 6.4479, 4.4168], [4.4168, -6.4479, 4.4168], [4.4168, 6.4479, -4.4168]], "symbols": ["Ag", "Co", "Co", "Co", "Ga", "Ga", "Ga", "Ga", "Ga", "Ga", "Ga", "Ga", "Ga", "Ga", "Ga", "Ga", "Co", "Co", "Co", "Co", "Ga", "Ga", "Ga", "Ga", "Ga", "Ga", "Ga", "Ga", "Ga", "Ga", "Ga", "Ga"], "fractional_positions": [[0.3462, 0.8462, 0.5], [0.6538, 0.1538, 0.5], [0.75, 0.6538, 0.4038], [0.75, 0.3462, 0.0962], [0.25, -0.0, 0.75], [-0.0, 0.0, 0.5], [0.0, 0.5, -0.0], [0.25, 0.5, 0.25], [0.0247, 0.652, 0.3727], [0.4753, 0.348, 0.1273], [0.6227, 0.848, 0.4707], [0.8773, 0.152, 0.0293], [0.7207, 0.348, 0.3727], [0.7793, 0.652, 0.1273], [0.6227, 0.152, 0.7747], [0.8773, 0.848, 0.7253], [0.8462, 0.8462, -0.0], [0.1538, 0.1538, -0.0], [0.25, 0.6538, 0.9038], [0.25, 0.3462, 0.5962], [0.75, 0.0, 0.25], [0.5, 0.0, 0.0], [0.5, 0.5, 0.5], [0.75, 0.5, 0.75], [0.5247, 0.652, 0.8727], [0.9753, 0.348, 0.6273], [0.1227, 0.848, 0.9707], [0.3773, 0.152, 0.5293], [0.2207, 0.348, 0.8727], [0.2793, 0.652, 0.6273], [0.1227, 0.152, 0.2747], [0.3773, 0.848, 0.2253]]}, "structure_after_relaxing": {"cell_angstrom": [[-4.4167, 6.4449, 4.4021], [4.4167, -6.4449, 4.4021], [4.4167, 6.4449, -4.4021]], "symbols": ["Ag", "Co", "Co", "Co", "Ga", "Ga", "Ga", "Ga", "Ga", "Ga", "Ga", "Ga", "Ga", "Ga", "Ga", "Ga", "Co", "Co", "Co", "Co", "Ga", "Ga", "Ga", "Ga", "Ga", "Ga", "Ga", "Ga", "Ga", "Ga", "Ga", "Ga"], "fractional_positions": [[0.34371, 0.84371, 0.5], [0.65241, 0.15241, 0.5], [0.7494, 0.65093, 0.41065], [0.7494, 0.33875, 0.09847], [0.30805, 0.09556, 0.78751], [0.01504, -0.02154, 0.48188], [0.01504, 0.53316, 0.03657], [0.30805, 0.52054, 0.21249], [0.00358, 0.61768, 0.3859], [0.47263, 0.32429, 0.14834], [0.65546, 0.87204, 0.48609], [0.8868, 0.15891, 0.04318], [0.69768, 0.33104, 0.36663], [0.76509, 0.63794, 0.12715], [0.65546, 0.16937, 0.78342], [0.8868, 0.84362, 0.72789], [0.83672, 0.83672, -0.0], [0.15256, 0.15256, -0.0], [0.24028, 0.65093, 0.90153], [0.24028, 0.33875, 0.58935], [0.74309, -0.00812, 0.24879], [0.49659, -0.02154, -0.03657], [0.49659, 0.53316, 0.51812], [0.74309, 0.4943, 0.75121], [0.51079, 0.63794, 0.87285], [0.96441, 0.33104, 0.63337], [0.11572, 0.84362, 0.95682], [0.38594, 0.16937, 0.51391], [0.17595, 0.32429, 0.85166], [0.23178, 0.61768, 0.6141], [0.11572, 0.15891, 0.27211], [0.38594, 0.87204, 0.21658]]}, "additives_sites": "One ordered arrangement, the lowest that the learned potential PET-MAD found on relaxing candidates. It also gave the starting volume.", "unused_percentage": "Where the design's additive is \"none\", nothing is added, and the percentage beside it has no effect.", "run_times": ["search of arrangements with the learned potential PET-MAD (32 atoms): 28 s on 16 vCPUs (AMD EPYC).", "r²SCAN relaxation of the cell (32 atoms): 2,253 s on 16 vCPUs (Intel Xeon).", "r²SCAN relaxation of the cell (32 atoms): 4,257 s on 60 vCPUs (Intel Xeon).", "r²SCAN bands in the DFT code (32 atoms): 430 s on 60 vCPUs (Intel Xeon)."]}